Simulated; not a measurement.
{"formula": "TiVAl2", "space_group": "P4/mmm", "property": "magnetic ground state among collinear orders", "method": {"name": "r²SCAN", "program": "dft", "known_error": "On metals of V to Ni other than oxides and halides in our tests, it told rightly whether a magnet has a net moment or is an antiferromagnet in 82 of 96, made strong magnets' net moments 14% too large on average, and gave moments to 13 of 22 that have no magnetic order. Its competing phases and elements may have used any of our builds. Put on one zero, their energies agreed within 0.13 meV per atom in nine of ten, but about one magnetic run in fifty ended in another state."}, "notes": ["The moments are spins alone, and a site's is that within a sphere whose radius is about 0.4 of its atom's shortest bond.", "Plain r²SCAN's moments in the antiferromagnetic metals that we tested were about right where the measured ones are large, but 1 to 2 μB too high where those are about 2 μB or less. Plain r²SCAN also gives moments, small or large, to many metals that have no magnetic order."], "caution": "Some of these results are doubtful; see the notes after them.", "structure": {"cell": {"a": 3.928, "c": 3.984}, "sites": [["Ti", "1a", 0, 0, 0], ["V", "1c", 0.5, 0.5, 0], ["Al", "2e", 0, 0.5, 0.5]], "relaxed_in": "r²SCAN", "starting_structure": "a calculated one from the Alexandria database"}, "values": {"magnetic_order": "antiferromagnetic", "kind_of_order_is_decided_in_this_method": true, "net_moment_μB_per_formula_unit": 0.0, "site_moments_μB": {"Ti": [0.73, -0.73], "V": [1.51, -1.51]}, "list_of_orders": [{"order": "the ground state's order (spins opposed in all of the Ti–V pairs at 2.78 Å, none of the V–V pairs at 3.93 Å and all at 3.98 Å)", "energy_meV_per_magnetic_atom": -145}, {"order": "spins opposed in all of the V–V pairs at 3.93 Å and all at 3.98 Å (no moment on Ti and 0.6 μB on V)", "energy_meV_per_magnetic_atom": -11.8}, {"order": "spins opposed in all of the V–V pairs at 3.93 Å and none at 3.98 Å (no moment on Ti)", "energy_meV_per_magnetic_atom": -0.1}, {"order": "no moments", "energy_meV_per_magnetic_atom": 0}]}, "ground_state": {"method": "r²SCAN", "program": "dft", "energy_above_hull_meV_per_atom": 17}, "notes_on_the_results": {"notes": ["By their coarse meshes of k-points, the list's energies can be several meV off.", "Spins are parallel out to 3.93 Å, and opposed in all of the V–V pairs at 3.98 Å and in none at 5.55 Å. The spins form alternating (001) layers, 4.0 Å apart.", "This is the lowest state found from 14 collinear starts. The list's distances and energies, per V, are from rougher runs with fewer k-points, on one structure close to the final one. With the two compared states relaxed and with the full k-points, this state lies 109 meV per V below parallel spins."]}}